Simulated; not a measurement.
{"formula": "P2TeO6F2", "space_group": "P-3", "property": "band gap under pressure", "method": {"name": "r²SCAN+rVV10, from cells of slightly less and more volume with the shape and atoms relaxed, at 0 K", "program": "dft", "known_error": "In our tests of r²SCAN on nine mostly stiff crystals without moments, the gap's dE/d ln V was on average 1.0 eV from the measured one and its dE/dP 7 meV per GPa, though a soft crystal's error per GPa can be many times that."}, "notes": ["Its molecules, chains or layers are only weakly bound to one another, so the modulus, and any slope per GPa, is rough.", "The slopes leave out spin–orbit coupling, which can change them.", "The remaining notes are on the crystal's structure and ground state.", "The gap in r²SCAN+rVV10 is typically 20 to 30% too narrow, by our tests.", "With spin–orbit coupling a gap in r²SCAN+rVV10 is usually too narrow, so it needn't be nearer the real one than the gap without."], "caution": "Some of these results are doubtful; see the notes after them.", "values": {"gap_slope_with_pressure_meV_per_GPa": 31.6, "gap_slope_with_log_volume_eV": -0.77, "least_direct_gap_slope_with_log_volume_eV": -0.77, "hydrostatic_bulk_modulus_GPa": 24.2}, "structure": {"cell": {"a": 5.115, "c": 6.821}, "sites": [["P", "2d", "1/3", "2/3", 0.2451], ["Te", "1a", 0, 0, 0], ["O", "6g", 0.0611, 0.3679, 0.1848], ["F", "2d", "1/3", "2/3", 0.4712]], "relaxed_in": "r²SCAN+rVV10", "starting_structure": "a calculated one from the Alexandria database"}, "ground_state": {"method": "r²SCAN+rVV10", "program": "dft", "energy_above_hull_meV_per_atom": 24, "band_gap_eV": 4.24, "band_gap_with_spin_orbit_eV": 3.88, "magnetic_order": "none"}, "notes_on_the_results": {"notes": ["With 2% less and more volume (steps of 0.02 in ln V), and the shape and atoms relaxed, the pressure changes by +0.54 and −0.43 GPa, which is a bulk modulus of 24.2 GPa. Each 1% of volume changes a by 0.23% and c by 0.54%.", "The r²SCAN+rVV10 gap changes by +14 meV when squeezed and by −17 meV when stretched, so dE/d ln V is −0.77 eV and dE/dP is 31.6 meV per GPa.", "The gap stays direct, so the least direct gap has nearly the same slope.", "A slope of under 1 eV in the volume is within the method's error, so even its sign is unsure."]}, "run_times": {"this_property": ["r²SCAN+rVV10 relaxation in a fixed cell, 7 runs (11 atoms, 288 k-points): from 6 s (1 step) to 16 s (6 steps) on 16 vCPUs (AMD EPYC), summing to 67 s.", "r²SCAN+rVV10 single point with band energies, 3 runs (11 atoms, 72 k-points, bands at 48 k-points): 10 s each on 4 vCPUs (AMD EPYC), summing to 30 s.", "Together these used 20 vCPU-minutes."]}}